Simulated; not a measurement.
{"formula": "CaMgSi2P4", "space_group": "I-4", "property": "elastic stiffness", "method": {"name": "r²SCAN, from the stresses under strains of about 1% with the atoms relaxed, at 0 K", "program": "dft", "known_error": "In our tests of r²SCAN on semiconductors and insulators without moments, the bulk modulus was typically 6% from the measured one (167 crystals), and the shear modulus 4%, mostly too high (57)."}, "notes": ["The constants are the independent ones, in Voigt's notation, with x along a and y in the plane of a and b.", "The remaining notes are on the crystal's structure and ground state.", "The gap in r²SCAN is typically 20 to 30% too narrow, by our tests."], "values": {"bulk_modulus_GPa": null, "shear_modulus_GPa": null, "young_modulus_GPa": null, "poisson_ratio": null, "elastically_stable": false, "elastic_constants_GPa": {"C11": 151, "C12": 53.8, "C13": 52.1, "C33": 47.3, "C44": 38.8, "C66": -2.9, "C16": -1.0}, "density_g_per_cm3": 2.39}, "structure": {"cell": {"a": 6.256, "c": 8.685}, "sites": [["Ca", "2a", 0, 0, 0], ["Mg", "2c", 0, 0.5, 0.25], ["Si", "2b", 0, 0, 0.5], ["Si", "2d", 0, 0.5, 0.75], ["P", "8g", 0.187, 0.2361, 0.6356]], "relaxed_in": "r²SCAN", "starting_structure": "a calculated one from the Open Quantum Materials Database"}, "ground_state": {"method": "r²SCAN", "program": "dft", "energy_above_hull_meV_per_atom": 65, "magnetic_order": "none"}, "notes_on_the_results": {"notes": ["The crystal is mechanically unstable, and has no moduli: the strain ε₆ lowers its energy."]}, "run_times": {"this_property": ["r²SCAN relaxation in a fixed cell for the elastic constants, 4 runs (8 atoms, 5×5×5 k-mesh, 5 steps): 10 to 18 s each on 16 vCPUs (AMD EPYC), summing to 55 s.", "r²SCAN relaxation in a fixed cell for the elastic constants (8 atoms, 5×5×5 k-mesh, 1 step): 8 s on 4 vCPUs (AMD EPYC).", "Together these used 15 vCPU-minutes."]}}